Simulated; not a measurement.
{"formula": "AgGaSe2", "space_group": "I-42d", "property": "point defect", "of": {"defect": "interstitial H"}, "method": {"name": "DD-RSH-CAM supercell at one k-point, with the atoms held where r²SCAN left them after a search in PBEsol, and corrected for its size", "program": "VASP 6.6.1, with our DFT code for the band gap and the permittivities, and pydefect 0.10.1 for the correction", "known_error": "Hydrogen's levels were 0.13 eV from measured ones on average in eight semiconductors."}, "notes": ["Charges from +1 to −1 were calculated, in a supercell of 48 atoms whose images lie 11.0 Å apart. There, at one mean-value k-point, away from Γ, VASP relaxed eleven defect structures with PBEsol, and then, with r²SCAN, the best at each charge that the defect held. A relaxation stops, often at its first step in the second functional, once it is predicted to gain under 4 meV more in the first or 8 meV in the second, and that gain is counted. One that runs out of steps may have up to 50 meV left. The size correction (after Kumagai and Oba) uses a static permittivity of 10.6.", "Only its likeliest places were calculated, so a lower one may have been missed. Only the nearest neighbours are listed, so longer bonds may be left out.", "The remaining notes are on the crystal's structure and ground state.", "r²SCAN puts Cu's and Ag's filled d levels too high, so such a compound's gap is typically 0.6 to 1.1 eV too narrow, and can close."], "values": {"host_band_gap_eV": 1.86, "stable_charges": [1, -1], "transition_levels": [{"charges": "+1/-1", "above_valence_band_eV": 1.66, "below_conduction_band_eV": 0.2}]}, "structure": {"cell": {"a": 6.016, "c": 10.995}, "sites": [["Ag", "4a", 0, 0, 0], ["Ga", "4b", 0, 0, 0.5], ["Se", "8d", 0.2823, 0.25, 0.125]], "relaxed_in": "r²SCAN", "starting_structure": "a measured one from the Crystallography Open Database"}, "ground_state": {"method": "r²SCAN", "program": "our DFT code", "energy_above_hull_meV_per_atom": 0, "magnetic_order": "none"}, "notes_on_the_results": {"notes": ["VASP then ran DD-RSH-CAM on three of the defect's structures and on the perfect cell, with the atoms held. Those are the states that were stable in r²SCAN or might become so, and the hybrid hasn't tested any other charge. The valence-band top is the perfect cell's highest level, moved by r²SCAN's step from its k-point to the true top, and the gap of 1.9 eV is DD-RSH-CAM's by our DFT code. DD-RSH-CAM's share of exact exchange falls from 100% at short range to 13% at long range, which is the inverse of the crystal's electronic permittivity, and is half way between at 0.4 Å.", "As the Fermi level rises through the gap, the defect's charge goes from +1 to −1. (+1/−1) lies 1.66 eV above the valence-band top and 0.20 eV below the conduction-band bottom. It takes more than one electron at once (negative U), and there the charge 0 lies 0.19 eV higher by a hydrogen-like estimate.", "Counting from the valence-band top, the study from r²SCAN's energies, in HSE06's gap of 1.4 eV, has (+1/−1) at 1.23 eV. That puts (+1/−1) 0.17 eV below HSE06's conduction-band bottom.", "At a charge of +1, it has 1 Se at 1.52 Å. At a charge of −1, it has 1 Ga at 1.59 Å, and one Ga atom has moved 1.0 Å towards it."]}, "run_times": {"this_property": ["Our DFT code, r²SCAN DFPT permittivity and Born charges with their ground state (8 atoms, 5×5×5 k-mesh, 5×5×5 k-mesh for the density and further k-points of its own for the field's response): 75 s on 4 vCPUs (Intel Xeon 6975P-C).", "Our DFT code, RPA@r²SCAN dielectric matrix at one q-point with its ground state (8 atoms, 4 k-points, 830 empty bands, 150 eV screening cutoff): 22 s on 16 vCPUs (AMD EPYC).", "Our DFT code, DD-RSH-CAM single point (8 atoms, 75 k-points): 48 s on 16 vCPUs (AMD EPYC).", "Our DFT code, DD-RSH-CAM's screened stand-in single point with band energies (8 atoms, 75 k-points, bands at 2 k-points): 63 s on 16 vCPUs (Intel Xeon).", "Our DFT code, r²SCAN single point (8 atoms, 75 k-points): 5 s on 4 vCPUs (Intel Xeon 6975P-C).", "Our DFT code, HSE06 single point with band energies (8 atoms, 75 k-points, bands at 2 k-points): 47 s on 16 vCPUs (AMD EPYC).", "Our DFT code, r²SCAN single point with band energies (8 atoms, 5×5×5 k-mesh, bands at 4 k-points): 12 s on 4 vCPUs (AMD EPYC).", "Our DFT code, r²SCAN DFPT Γ-point phonons, permittivity and Born charges with their ground state (8 atoms, 5×5×5 k-mesh, 5×5×5 k-mesh for the density and further k-points of its own for the field's response): 45 s on 16 vCPUs (AMD EPYC).", "pydefect, finite-size charge corrections, 13 runs: 1 to 3 s each on 4 vCPUs, summing to 27 s.", "Its runs, timed or not, include those on the perfect crystal, and the semilocal search for the defect's structures."]}}